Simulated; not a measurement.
{"formula": "CoTe2", "space_group": "Pnnm", "property": "surface energy and work function", "of": {"face": "(1 0 0)", "termination": "Te, with Co at 1.49 Å beneath it as cut"}, "method": {"name": "r²SCAN on a slab", "program": "dft"}, "notes": ["The cut isn't flat, but goes round some atoms.", "The cut breaks 7.9 Co–Te (2.62 Å) and 7.9 Te–Te (2.90 Å) bonds per nm², for the two new faces together.", "The slab is bare and stoichiometric. A learned potential (PET-OMat) chose its cut and starting positions, from which r²SCAN relaxed it.", "The values leave out spin–orbit coupling.", "The remaining notes are on the crystal's structure and ground state.", "r²SCAN can give a metal moments that are too large, or that the real one lacks, and can choose the wrong order."], "caution": "Some of these results are doubtful; see the notes after them.", "values": {"surface_energy_J_per_m2": null, "work_function_eV": null}, "structure": {"cell": {"a": 5.328, "b": 6.398, "c": 3.938}, "sites": [["Co", "2a", 0, 0, 0], ["Te", "4g", 0.2197, 0.3657, 0]], "relaxed_in": "r²SCAN", "starting_structure": "a measured one from the Crystallography Open Database", "slab": {"atoms": 12, "thickness_A": 10.7, "surface_cell": {"a": 3.94, "b": 6.4, "gamma": 90.0}}}, "ground_state": {"method": "r²SCAN", "program": "dft", "energy_above_hull_meV_per_atom": 0, "magnetic_order": "ferromagnetic"}, "notes_on_the_results": {"notes": ["The slab, or the cell that it's set against, may not have kept the crystal's state of spins and orbitals. So its figures are unreliable, and none is given as a value."], "on_the_method": {"known_error": "None applies, since it gives no value."}}, "run_times": {"this_property": ["The learned potential PET-OMat, first guess at the structure, which DFT may not use (6 atoms): 9 s on 4 vCPUs (Intel Xeon).", "The learned potential PET-OMat, screening and relaxations of candidate slabs, 4 runs (at most 96 atoms): from 24 s (1 face) to 3.5 min (14 faces) on 16 vCPUs, summing to 4.9 min.", "r²SCAN relaxation in a fixed cell, 4 runs (spin-polarised, cell with vacuum, 6 steps): from 57 s (12 atoms, 70 k-points) to 2.9 min (12 atoms, 60 k-points) on 16 vCPUs (AMD EPYC), summing to 7.4 min.", "r²SCAN single point, 6 runs (spin-polarised): from 23 s (6 atoms, 1,638 k-points) to 88 s (12 atoms, 126 k-points, cell with vacuum) on 16 vCPUs (AMD EPYC), summing to 5.1 min.", "Together these used 4.6 vCPU-hours.", "These runs were for 3 cuts of its faces together."]}}